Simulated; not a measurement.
{"formula": "Ru2AlSn", "space_group": "Fm-3m", "property": "Mössbauer parameters", "of": {"nucleus": "99Ru"}, "method": {"name": "r²SCAN", "program": "dft", "known_error": "In our tests its isomer shifts missed 11 measured ones by 0.06 mm/s on average, of a range of 1.9."}, "notes": ["The parameters are for atoms at rest. Velocities are for the γ ray of 89.4 keV.", "The isomer shift is against Ru metal, from the density at the nucleus by a straight line that is fitted to the measured shifts of 11 sites. Four of those are complex ions, which we calculated in salts of our own choice.", "The values leave out spin–orbit coupling."], "structure": {"cell": {"a": 6.186}, "sites": [["Ru", "8c", 0.25, 0.25, 0.25], ["Al", "4a", 0, 0, 0], ["Sn", "4b", 0.5, 0.5, 0.5]], "relaxed_in": "r²SCAN", "starting_structure": "a calculated one from the Alexandria database"}, "values": {"sites": {"Ru": {"isomer_shift_mm_per_s": -0.63, "quadrupole_coupling_mm_per_s": 0}}}, "ground_state": {"method": "r²SCAN", "program": "dft", "energy_above_hull_meV_per_atom": 4, "magnetic_order": "none"}, "notes_on_the_results": {"notes": ["By Löwdin's projections, Ru's d orbitals hold 7.68 electrons. These counts move charge from anions to cations, so they compare only between sites with like neighbours, and to about 0.03 electron."]}, "run_times": {"this_property": ["r²SCAN single point with electric field gradients, 2 runs (4 atoms): 11 s (19×19×19 k-mesh) and 21 s (26×26×26 k-mesh) on 4 vCPUs (AMD EPYC).", "r²SCAN single point (4 atoms, 15×15×15 k-mesh): 7 s on 4 vCPUs (AMD EPYC).", "Together these used 2.6 vCPU-minutes."]}}